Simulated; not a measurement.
{"formula": "SrBe3O4", "space_group": "P-62c", "property": "point defect", "of": {"defect": "Li on Sr's site"}, "method": {"name": "r²SCAN supercell at one k-point, searched from several starting structures in PBEsol, corrected for its size, and set against HSE06's band edges", "program": "VASP 6.6.1, with our DFT code for the band edges and the permittivity, and pydefect 0.10.1 for the correction", "known_error": "Twenty-four acceptors' levels were 0.26 eV from measured ones on average, and mostly too deep, and localised holes were up to 0.8 eV too deep; formation energies were 0.5 eV off for Schottky and Frenkel pairs, nearly all in halides, and a like calculation of neutral oxygen vacancies was 0.8 eV off."}, "notes": ["Charges from +3 to −1 were calculated, in a supercell of 112 atoms whose images lie 10.0 Å apart. There, at one mean-value k-point, away from Γ, VASP relaxed 16 defect structures with PBEsol, and then, with r²SCAN, the best at each charge that the defect held. A relaxation stops, often at its first step in the second functional, once it is predicted to gain under 4 meV more in the first or 8 meV in the second, and that gain is counted. One that runs out of steps may have up to 50 meV left. The size correction (after Kumagai and Oba) uses a static permittivity of 8.0 to 8.8 by axis.", "The remaining notes are on the crystal's structure and ground state.", "The gap in r²SCAN is typically 20 to 30% too narrow, by our tests."], "caution": "Some of these results are doubtful; see the notes after them.", "values": {"host_band_gap_eV": 5.72, "stable_charges": [0, -1], "further_charges_may_be_stable": true, "transition_levels": [{"charges": "0/-1", "above_valence_band_eV": 1.62, "below_conduction_band_eV": 4.11, "kind": "hole localised at the defect"}], "formation_energy_with_fermi_level_at_valence_band_top_eV": {"+1": 2.64, "0": 2.2, "-1": 3.82}, "formation_energy_with_fermi_level_in_mid_gap_eV": 0.96, "growth_for_these_energies": {"favours_the_defect": "most", "chemical_potentials_from_elements_at_0_K_eV": {"Li": -2.46, "Sr": -4.94}, "in_equilibrium_with": ["O₂ gas at 1000 K and 1 bar", "solid BeO from the Materials Project", "solid Li₂SrBe₄O₆ from OQMD"]}, "unpaired_electrons": {"0": 1, "-1": 0}, "capture_of_a_carrier": {"charge_before": 0, "captures": "electron", "zero_phonon_line_eV": 4.11, "relaxation_energy_eV": 1.24, "mean_phonon_energy_meV": 83, "huang_rhys_factor": 14.9, "classical_barrier_to_nonradiative_capture_eV": 1.66, "emission_peak_if_radiative_eV": 2.87, "emission_width_at_300_K_eV": 0.79}}, "structure": {"cell": {"a": 4.587, "c": 8.917}, "sites": [["Sr", "2c", "1/3", "2/3", 0.25], ["Be", "2a", 0, 0, 0], ["Be", "4f", "1/3", "2/3", 0.5711], ["O", "2d", "2/3", "1/3", 0.25], ["O", "6g", 0.3344, 0, 0]], "relaxed_in": "r²SCAN", "starting_structure": "a measured one from the Crystallography Open Database"}, "ground_state": {"method": "r²SCAN", "program": "our DFT code", "energy_above_hull_meV_per_atom": 0, "magnetic_order": "none"}, "notes_on_the_results": {"notes": ["Aligned by the mean electrostatic potential, HSE06's valence-band top lies 0.81 eV below r²SCAN's, and its conduction-band bottom 0.27 eV above r²SCAN's, whose gap is 4.65 eV with the supercell's settings. Unless it is said below, a deep level stays put while those edges move, so its depth changes by that edge's shift.", "At the level (0/−1) the hole is localised on a single O (one with 2 Be and 2 Sr neighbours). Its energy is taken from the orbital that it empties, in the distorted cell with that orbital filled, since r²SCAN would spread it out, and moves with the valence-band top from r²SCAN to HSE06. It isn't known whether the defect can turn positive, since no starting structure put a second hole into the first one's distortion.", "At a charge of −1, it has 3 O at 2.03 to 2.16 Å and 5 Be at 2.48 to 3.29 Å, where Sr had 9 O at 2.65 to 2.70 Å and 8 Be at 2.86 to 3.09 Å (of which 3 Be are now 3.30 to 3.71 Å away and 6 O are now 2.97 to 3.59 Å away), and lies 0.9 Å off the site. At a charge of 0 the defect has the localised hole. 78% of its orbital is on one O. The O's 2 bonds to Be, of 1.58 Å, lengthen by 0.07 Å, and its 2 bonds to Sr, of 2.51 to 2.55 Å, lengthen by between 0.15 and 0.30 Å. The O moves 0.24 Å relative to those neighbours.", "At a charge of +1 it or the atoms near it can rearrange, but the best such structure that was found misses being stable by 0.43 eV where it comes nearest: it has 6 O at 2.12 to 2.85 Å and 4 Be at 2.54 to 3.12 Å, where Sr had 9 O at 2.65 to 2.70 Å and 8 Be at 2.86 to 3.09 Å (of which 4 Be are now 3.08 to 3.60 Å away and 3 O are now 2.91 to 3.19 Å away), and lies 0.5 Å off the site, and one O atom has moved 1.5 Å off its site, and two O have formed a bond of 1.54 Å.", "At a charge of 0 the defect can capture an electron from the conduction-band bottom, which frees 4.11 eV. The atoms then move, by 2.6 amu^½ Å in mass-weighted distance, and give 1.24 eV to phonons, so the emission peaks at 2.87 eV. Of that relaxation, 0.38 eV is the correction for the cell's size, mostly for the ions' polarisation beyond it. The motion and its forces are only those within the cell. By the forces that set off that motion, the phonons' mean energy is 83 meV, and so the Huang–Rhys factor is 15. That makes the band 0.76 eV wide at half its height in the cold, and 0.79 eV at 300 K. The two states' parabolas cross 1.7 eV up, which is the classical barrier to capture without light. Any error in HSE06's gap passes into these energies. Stiff modes rule the phonons' mean energy, so the Huang–Rhys factor is a lower bound. In our tests in GaN, this method's emission peaks were 0.15 to 0.9 eV too low.", "By this method a hole also traps itself in the perfect crystal, by 0.70 eV, so no more than the rest of its depth binds it to the defect.", "O₂ is taken as no richer than at 1000 K and 1 bar, and all else is at 0 K. With the Fermi level less than 1.90 eV below the conduction-band bottom its energy is below zero, so it would form until it had pushed the Fermi level back.", "Only the nearest neighbours are listed, so longer bonds may be left out. HSE06 often makes so wide a gap too narrow, by a few tenths of an eV or, in the widest, by over 2 eV, so levels may lie further from one edge or both than is given, and one just inside the true gap may be missed. The edges' error also passes into the formation energies of charged states, and of those with a shallow or localised carrier."]}, "run_times": {"this_property": ["Our DFT code, r²SCAN single point (16 atoms, 75 k-points): 10 s on 4 vCPUs (AMD EPYC).", "Our DFT code, HSE06 single point with band energies (16 atoms, 48 k-points, bands at 1 k-point): 12 s on 16 vCPUs (AMD EPYC).", "Our DFT code, r²SCAN single point with band energies (16 atoms, 196 k-points, bands at 4 k-points): 14 s on 4 vCPUs (Intel Xeon).", "Our DFT code, r²SCAN DFPT Γ-point phonons, permittivity and Born charges with their ground state (16 atoms, 75 k-points, further k-points of its own for the field's response): 21 s on 16 vCPUs (AMD EPYC).", "pydefect, finite-size charge corrections, 29 runs: 2 to 9 s each on 4 vCPUs (AMD EPYC), summing to 2.0 min.", "Its runs, timed or not, include those on the perfect crystal, and any on an element, but not those behind its hull of competing phases."]}}